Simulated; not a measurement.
{"formula": "Cu2GaBSe4", "space_group": "I-4", "property": "spin–orbit splittings at the band edges", "method": {"name": "r²SCAN with spin–orbit coupling", "program": "dft", "known_error": "In our tests on 11 semiconductors with no atom heavier than tellurium, r²SCAN's split-off energies were typically 5% under the measured ones (in Carrier and Wei, arXiv:cond-mat/0403409), while its gaps are usually too narrow, and its spin splittings have had only one test against measurement (Sakano et al., arXiv:1205.3005)."}, "notes": ["The bands, and so the gap, were made self-consistent with spin–orbit coupling, with no atom moved.", "Coordinates of k are in the reciprocal axes of the conventional cell.", "The remaining notes are on the crystal's structure and ground state.", "r²SCAN puts Cu's and Ag's filled d levels too high, so such a compound's gap is typically 0.6 to 1.1 eV too narrow, and can close."], "values": {"r²SCAN_gap_without_the_coupling_eV": 1.29, "r²SCAN_gap_with_the_coupling_eV": 1.26, "valence_top_at": "near k = (0.03, 0, 0)", "conduction_bottom_at": "Γ", "valence_split_off_energy_eV": 0.16, "valence_spin_splitting_meV": 25, "valence_spin_splitting_coefficient_α_eV_Å": 0.33, "conduction_spin_splitting_meV": 0, "conduction_spin_splitting_coefficient_α_eV_Å": "under 0.05"}, "structure": {"cell": {"a": 5.434, "c": 10.452}, "sites": [["Cu", "2a", 0, 0, 0], ["Cu", "2c", 0, 0.5, 0.25], ["Ga", "2b", 0, 0, 0.5], ["B", "2d", 0, 0.5, 0.75], ["Se", "8g", 0.2204, 0.2727, 0.8635]], "relaxed_in": "r²SCAN", "starting_structure": "a calculated one, made by putting other elements into a structure from the Materials Project or the Crystallography Open Database and relaxing it with the learned potential PET-OMat"}, "ground_state": {"method": "r²SCAN", "program": "dft", "energy_above_hull_meV_per_atom": 36, "magnetic_order": "none"}, "notes_on_the_results": {"notes": ["Without the coupling, the valence edge at Γ has three levels within 121 meV. With it, the second pair of levels there lies 94 meV lower than the first, and the third 230 meV lower. That fits one threefold level which the crystal field has split, with a split-off energy of 160 meV, though the levels' orbitals weren't examined.", "Without the coupling, the conduction edge isn't a threefold level that lies clear of the other bands, so it gets no split-off energy.", "Spins at the valence edge: the band's two branches lie 25 meV apart. The edge lies 0.036 Å⁻¹ from Γ, where time reversal makes them meet, and 5.6 meV higher than the band there. Near Γ they part by 2αk, with a linear coefficient α of 0.33 eV Å across [0 0 1] and next to nothing along it. The spins turn the opposite way to k as k goes round the point, in Dresselhaus's pattern. Their component along any one axis makes up at most 50% of their squared length, with each direction of k weighted by its splitting squared. By the same measure, Rashba's pattern makes up 0%.", "Spins at the conduction edge: the band's two branches lie within 1 meV of each other. Near Γ they have no splitting that is linear in k, or one with a coefficient under 0.05 eV Å."]}, "run_times": {"this_property": ["r²SCAN+SOC single point with band energies (8 atoms, 75 k-points, with a search for the band edges over many further k-points): 60 s on 16 vCPUs (AMD EPYC)."]}}